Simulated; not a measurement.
{"formula": "CeEuCuTeSe2", "space_group": "Cmcm", "property": "electric field gradients and quadrupole couplings", "method": {"name": "r²SCAN+rVV10", "program": "dft", "known_error": "In our tests on 74 crystals, none a known magnet or with a U, 83 quadrupole couplings lay typically 10% from the measured ones, but small ones can be far off, and in four salts with nearly degenerate d orbitals Fe's Mössbauer splittings were mostly 1.6 to 3 times too large."}, "notes": ["The gradients are for atoms at rest. Vzz is the tensor's principal value of largest size. A coupling is the size of eQVzz/h, for the isotope's tabulated quadrupole moment Q (Stone, IAEA, INDC(NDS)-0833, 2021).", "Spin–orbit coupling is left out, which can move the gradients at and beside Ce, Eu and Te. In our tests it moved some heavy elements' by next to nothing, and Bi's in Bi₂Se₃ by over half.", "We haven't compared a gradient at Eu with measurement, so the known error doesn't cover it.", "The gradients are those of the magnetic state, whose order, uneven filling of the orbitals or slight distortion can give a site a gradient or an asymmetry that the structure's symmetry forbids. Where it makes a site's atoms differ, the largest is given. An NQR line leaves out the hyperfine field of that order, which would split it.", "The remaining notes are on the crystal's structure and ground state.", "r²SCAN leaves the 4f electron of trivalent Ce at the Fermi level, which can make an insulator a metal. A partly filled 4f shell has several states in r²SCAN, and a calculation can end in one that is up to 0.1 eV per atom above the lowest. r²SCAN can make the volume of a compound of divalent Eu 5% too small.", "r²SCAN puts europium's filled 4f states too high, so the real gap may be much wider than r²SCAN's. The ground state leaves out spin–orbit coupling, which may narrow or close its gap.", "r²SCAN+rVV10 can choose the wrong magnetic order, or give one to a crystal that really has none."], "caution": "Some of these results are doubtful; see the notes after them.", "values": {"sites": {"Ce": {"Vzz_1e21_V_per_m2": null}, "Eu": {"Vzz_1e21_V_per_m2": -8.0, "asymmetry": 0.02, "isotope": "151Eu", "quadrupole_coupling_size_MHz": 175, "highest_NQR_line_MHz": 52.4}, "Cu": {"Vzz_1e21_V_per_m2": 1.22, "asymmetry": 0.92, "Vzz_axis": "along a", "isotope": "63Cu", "quadrupole_coupling_size_MHz": 6.5, "highest_NQR_line_MHz": 3.68}, "Te": {"Vzz_1e21_V_per_m2": -13.2, "asymmetry": 0.36}, "Se": {"Vzz_1e21_V_per_m2": 10.8, "asymmetry": 0.08}}}, "structure": {"cell": {"a": 4.187, "b": 13.638, "c": 11.587}, "sites": [["Ce", "4a", 0, 0, 0], ["Eu", "4c", 0, 0.2243, 0.25], ["Cu", "4c", 0, 0.5256, 0.25], ["Te", "4c", 0, 0.9082, 0.25], ["Se", "8f", 0, 0.3632, 0.5834]], "relaxed_in": "r²SCAN+rVV10", "starting_structure": "a calculated one from the Open Quantum Materials Database"}, "ground_state": {"method": "r²SCAN+rVV10", "program": "dft", "energy_above_hull_meV_per_atom": 54, "magnetic_order": "ferromagnetic"}, "notes_on_the_results": {"notes": ["In 10²¹ V/m², Vzz comes out as +4.81 (asymmetry 0.02) at Ce. That isn't given as a value, since the f shell may be partly filled, and this calculation can't be relied on for which of its orbitals are filled.", "By Löwdin's projections, Cu's d orbitals hold 9.80 electrons, and dxy + dx²−y² − (dxz + dyz)/2 − dz² is −0.01, with z along the axis of Vzz. These counts move charge from anions to cations, so they compare only between sites with like neighbours, and to about 0.03 electron. A positive imbalance makes Vzz more positive, but uneven p orbitals, which aren't counted, often outweigh it.", "Where the asymmetry is near 1, Vzz's sign and axis say little.", "The remaining notes are on the crystal's structure and ground state.", "A further run with spin–orbit coupling ended with markedly other moments than the ground state's, which may or may not be the coupling's doing."]}, "run_times": {"this_property": ["r²SCAN+rVV10 single point with electric field gradients (12 atoms, 144 k-points, spin-polarised): 4.0 min on 16 vCPUs (Intel Xeon).", "r²SCAN+rVV10 single point (12 atoms, 144 k-points, spin-polarised): 3.3 min on 16 vCPUs (Intel Xeon).", "Together these used 2.0 vCPU-hours."]}}